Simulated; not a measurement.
{"formula": "ZrPdZn11", "space_group": "C2/m", "property": "electric field gradients and quadrupole couplings", "method": {"name": "r²SCAN", "program": "our DFT code", "known_error": "In our tests on 74 crystals, 83 quadrupole couplings of various elements lay typically 10% from the measured ones, and within 25% four times in five, though small ones can be far off."}, "notes": ["The gradients are for atoms at rest. Vzz is the tensor's principal value of largest size. A coupling is the size of eQVzz/h, for the isotope's tabulated quadrupole moment Q (Stone, IAEA, INDC(NDS)-0833, 2021). A site's number counts its element's sites in the structure's order.", "The gradient at Pd is what is left of large parts that cancel. In our repeats of gradients over 0.3 × 10²¹ V/m² that passed our other checks, our DFT code's and VASP's sizes differed by over a quarter at 3 of 36 sites of Pd and 12 of 55 of Pt."], "caution": "Some of these results are doubtful; see the notes after them.", "structure": {"cell": {"a": 5.072, "b": 12.254, "c": 6.648, "beta": 112.22}, "sites": [["Zr", "2a", 0, 0, 0], ["Pd", "2c", 0, 0, 0.5], ["Zn", "2d", 0, 0.5, 0.5], ["Zn", "4e", 0.25, 0.25, 0], ["Zn", "8j", 0.1017, 0.3938, 0.2106], ["Zn", "8j", 0.1683, 0.175, 0.3506]], "relaxed_in": "r²SCAN", "starting_structure": "a calculated one from the Alexandria database"}, "values": {"sites": {"Zr": {"Vzz_1e21_V_per_m2": -2.04, "asymmetry": 0.01, "isotope": "91Zr", "quadrupole_coupling_size_MHz": 8.67, "highest_NQR_line_MHz": 2.6}, "Pd": {"Vzz_1e21_V_per_m2": -1.93, "asymmetry": 0.26, "isotope": "105Pd", "quadrupole_coupling_size_MHz": 30.8, "highest_NQR_line_MHz": 9.12}, "Zn1": {"Vzz_1e21_V_per_m2": -4.78, "asymmetry": 0.71, "Vzz_axis": "along a (towards a neighbouring Pd)", "isotope": "67Zn", "quadrupole_coupling_size_MHz": 14.1, "highest_NQR_line_MHz": 3.91}, "Zn2": {"Vzz_1e21_V_per_m2": -1.63, "asymmetry": 0.99, "isotope": "67Zn", "quadrupole_coupling_size_MHz": 4.81, "highest_NQR_line_MHz": 1.27}, "Zn3": {"Vzz_1e21_V_per_m2": 2.97, "asymmetry": 0.99, "isotope": "67Zn", "quadrupole_coupling_size_MHz": 8.75, "highest_NQR_line_MHz": 2.32}, "Zn4": {"Vzz_1e21_V_per_m2": 3.65, "asymmetry": 0.56, "Vzz_axis": "at 89° to its shortest bond (to Zn)", "isotope": "67Zn", "quadrupole_coupling_size_MHz": 10.8, "highest_NQR_line_MHz": 3.07}}}, "ground_state": {"method": "r²SCAN", "program": "our DFT code", "energy_above_hull_meV_per_atom": 21, "magnetic_order": "none"}, "notes_on_the_results": {"notes": ["At Zr and Pd, a coarser mesh of k-points may change the gradient by up to a quarter, or by 0.04 × 10²¹ V/m² where it is small.", "Where the asymmetry is near 1, Vzz's sign and axis say little."]}, "run_times": {"this_property": ["Our DFT code, r²SCAN single point with electric field gradients, 2 runs (13 atoms): 17 s (480 k-points) and 32 s (1,120 k-points) on 16 vCPUs (AMD EPYC)."]}}